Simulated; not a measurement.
{"formula": "Cs3Y2Br9", "space_group": "R-3c", "property": "orbital make-up of the electronic states", "method": {"name": "r²SCAN+rVV10, with Löwdin's projections of the states", "program": "our DFT code", "known_error": "In our tests on 61 crystals, our DFT code and VASP agreed within 0.05 eV on a centre and 1 point on a share nine times in ten, but another choice of orbitals often changes a share by 10 to 60% of itself, and typically moves a centre by 0.1 eV, or by 0.3 for an early metal's d and 0.7 for a metal's p."}, "notes": ["Our DFT code projects the states on free atoms' orbitals, made orthogonal by Löwdin's method, and our own script averages over energy, so counts and shares are approximate.", "A shell's centre is the mean energy of the middle 80% of its filled states, over all its element's atoms, and its marks are the means around their 10% and 90% points. Its count includes its share of the bonds, so a formally empty shell has one too.", "Energies are from the valence-band top, and states are counted down to −17 eV. A shell may have gaps between its marks, so its centre is a mean and needn't be a level. Weight in a distant band can pull a mark far out, and the centre too.", "The shares of the highest filled and the lowest empty state are means over any states that are degenerate with them. Those within 0.3 eV can differ, since a flatter band nearby can outweigh that state.", "The rest of the states lies in shells that aren't named, such as most elements' outer s, or in no orbital, as between the atoms. Most metals' empty p shells aren't projected on, so their neighbours' counts and shares take in part of that weight.", "The empty d shell of Cs isn't projected on, so the other atoms' shares take in part of that weight.", "The d shell of Y is wide enough to take in part of the neighbours' states, so its weight in the filled states can be too high.", "These states are calculated without spin–orbit coupling, which would split Br 4p and Cs 5p.", "The remaining notes are on the crystal's structure and ground state.", "The gap of a halide in r²SCAN+rVV10 is typically 25 to 35% too narrow, by our tests."], "structure": {"cell": {"a": 13.521, "c": 19.125}, "sites": [["Cs", "18e", 0.3379, 0, 0.25], ["Y", "12c", 0, 0, 0.149], ["Br", "18e", 0.8408, 0, 0.25], ["Br", "36f", 0.0064, 0.1805, 0.4157]], "relaxed_in": "r²SCAN+rVV10", "starting_structure": "a measured one from the Crystallography Open Database"}, "values": {"filled_shells": {"Cs 5p": {"electrons_per_atom": 6.0, "centre_eV": -6.54, "lower_mark_eV": -6.6, "upper_mark_eV": -6.5}, "Y 4d": {"electrons_per_atom": 1.7, "centre_eV": null, "lower_mark_eV": null, "upper_mark_eV": -0.7}, "Br 4p": {"electrons_per_atom": 5.5, "centre_eV": -1.18, "lower_mark_eV": -2.3, "upper_mark_eV": -0.3}}, "shares_within_0.3_eV_of_the_valence_band_top_percent": {"Br 4p": 97, "Y 4d": 1, "the rest": 1}, "shares_within_0.3_eV_of_the_conduction_band_bottom_percent": {"Y 4d": 78, "Br 4p": 14, "the rest": 7}, "shares_of_the_highest_filled_state_percent": {"Br 4p": 100}, "shares_of_the_lowest_empty_state_percent": {"Y 4d": 77, "Br 4p": 15, "the rest": 8}}, "ground_state": {"method": "r²SCAN+rVV10", "program": "our DFT code", "energy_above_hull_meV_per_atom": 0, "magnetic_order": "none"}, "notes_on_the_results": {"notes": ["Part of Y 4d lies far down, among the s bands, which pull its lower mark down to −12.8 eV, and can pull its centre too, which comes out at −2.74 eV, so neither is given as a value.", "The highest energy at which Cs 5p holds most of the states is −6.45 eV, and the next band begins 3.40 eV above that."]}, "run_times": {"this_property": ["Our DFT code, r²SCAN+rVV10 single point with density of states (28 atoms, 3×3×3 k-mesh, 6×6×6 k-mesh for the density of states): 63 s on 16 vCPUs (AMD EPYC)."]}}